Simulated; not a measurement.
{"formula": "Sr3Au2Sn", "space_group": "P4/mmm", "property": "Mössbauer parameters", "of": {"nucleus": "197Au"}, "method": {"name": "r²SCAN", "program": "dft", "known_error": "Those of linear gold(I) were 11 to 38% too small, and those of square-planar gold(III) up to 1.9 mm/s off, most of all where the measured one is near zero."}, "notes": ["Spin–orbit coupling is left out, which can move the gradients at and beside Au and Sn. In our tests it moved some heavy elements' by next to nothing, and Bi's in Bi₂Se₃ by over half.", "The line was fitted to shifts from −1.47 to +2.45 mm/s, so one outside that range may be further off."], "structure": {"cell": {"a": 3.836, "c": 11.956}, "sites": [["Sr", "1a", 0, 0, 0], ["Sr", "2g", 0, 0, 0.3196], ["Au", "2h", 0.5, 0.5, 0.1582], ["Sn", "1d", 0.5, 0.5, 0.5]], "relaxed_in": "r²SCAN", "starting_structure": "a calculated one from the Alexandria database"}, "values": {"sites": {"Au": {"isomer_shift_mm_per_s": null, "quadrupole_splitting_mm_per_s": 0.59, "Vzz_1e21_V_per_m2": 5.52, "asymmetry": 0, "Vzz_axis": "along c"}}}, "ground_state": {"method": "r²SCAN", "program": "dft", "energy_above_hull_meV_per_atom": 68, "magnetic_order": "none"}, "notes_on_the_results": {"notes": ["The parameters are for atoms at rest. Velocities are for the γ ray of 77.3 keV. The splitting has the sign of eQVzz, for the ground level's tabulated quadrupole moment Q of +547 mb (Stone, IAEA, INDC(NDS)-0833, 2021).", "At Au the isomer shift comes out as +6.91 mm/s.", "At Au, a coarser mesh of k-points changes the quadrupole splitting by 0.06 mm/s.", "By Löwdin's projections in the DFT code, Au's d orbitals hold 9.72 electrons, and dxy + dx²−y² − (dxz + dyz)/2 − dz² is −0.01, with z along the axis of Vzz. These counts move charge from anions to cations, so they compare only between sites with like neighbours, and to about 0.03 electron. A positive imbalance makes Vzz more positive, but uneven p orbitals, which aren't counted, often outweigh it.", "The isomer shift is against a source in Pt, from the density at the nucleus by a straight line that is fitted to the measured shifts of 12 sites. It misses those by nearly a fifth of their range, so the shift isn't given as a value."]}, "run_times": {"this_property": ["r²SCAN single point with electric field gradients (6 atoms, 2,250 k-points): 49 s on 4 vCPUs (Intel Xeon).", "r²SCAN single point with electric field gradients on a coarser k-mesh as a check (6 atoms, 1,152 k-points): 41 s on 4 vCPUs (Intel Xeon).", "r²SCAN single point (6 atoms, 486 k-points): 19 s on 4 vCPUs (AMD EPYC).", "Together these used 7.3 vCPU-minutes."]}}